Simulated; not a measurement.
{"series": "Crystals of Hf with 4 ligands bound by 2 O", "what_changes": "the ligands, or the crystal's form", "about": "These values are gathered from the members' own records, and the series may have further members that aren't given here. A pair of members is compared in the methods that have both. The methods disagree on it if two put it in opposite orders, each by more than any stated margin, and it's otherwise too close to tell if one is within that margin. Signs are counted likewise. A percentage is null where the mean size is within the margin. Agreement between methods doesn't show that they're right.", "quantities": [{"quantity": "the static energy of sublimation, in kJ/mol", "methods_and_checks": ["Plane-wave PAW DFT in VASP 6.6.1, at 520 eV, without spin–orbit coupling. rev-vdW-DF2 relaxed the crystal, with its cell and in its starting symmetry unless a mode at Γ proved clearly unstable, and the free molecule. r²SCAN-D4, r²SCAN+rVV10 and, in all but the dearest crystals, PBE0-D4 are single points on those structures. The compound is taken to stay this crystal and to evaporate whole: melting, other crystal forms, the loss of a ligand and decomposition weren't calculated, so a value doesn't show that it can be sublimed. In a check against measurements, rev-vdW-DF2 met our marks for enthalpies and temperatures, but missed our mark for changes between like compounds. They're mostly halides, carbonyls, cyclopentadienyls and β-diketonates, with no amide or alkoxide. Some vibrations, single points and gases' shapes were redone after its first scores. On 69 measured crystals the enthalpy's mean error was 13% in rev-vdW-DF2, 13% in r²SCAN-D4, 19% in r²SCAN+rVV10 and 11% in PBE0-D4, with biases of +8%, +3%, +17% and +3%. Part of that is the measurements', as two of one compound differ by 13% on average, in the 39 that have several. In rev-vdW-DF2 the change between 92 like pairs was off by 14 kJ/mol (81% of its mean size), with the right sign in 40 of the 53 changes of 10 kJ/mol or more. On 29, the kelvins at which a measured pressure is reached were off by 8%, 12%, 8% and 12%, in that order of methods, and the pressures by a mean 1.0, 1.6, 1.0 and 1.7 powers of ten. For the 16 metal-organics, hypothetical packings included, log10 of the calculated pressure over the measured one averaged +1.2, +1.9, +0.1 and +2.4, and 9 M(acac)3's entropies of sublimation were 12 to 20% too high, which r²SCAN+rVV10's high enthalpies offset. Hypothetical packings were off by 24% in 25 enthalpies and 15% in 6 temperatures, in rev-vdW-DF2. The worst temperature, ZrBr4's, was off by -44%."], "members": [{"member": "Hf(NO3)4 (NO3 is O=[N+]([O-])[O-]) in P2_1/c, hypothetical, packed as its analogue in COD 1537326", "rev-vdW-DF2": 83.0, "r²SCAN-D4": 81.3, "r²SCAN+rVV10": 101.7, "PBE0-D4": 72.7}, {"member": "Hf(thd)3(NO3) (thd is CC(C)(C)C(=O)C=C([O-])C(C)(C)C; NO3 is O=[N+]([O-])[O-]) in P-1, COD 2201842", "rev-vdW-DF2": 173.8, "r²SCAN-D4": 148.9, "r²SCAN+rVV10": 179.5, "PBE0-D4": 141.5}, {"member": "Hf(C8H13O3)4 (C8H13O3 is CC([O-])=CC(=O)OC(C)(C)C) in I4_1/a, hypothetical, packed as its analogue in COD 2201852", "note": "Free Hf(C8H13O3)4 has 3 modes under 15 cm⁻¹ in size. Unless it's only a group's turning, such a mode swings too far in the harmonic model, and each may overstate the pressure two to four times.", "rev-vdW-DF2": 197.8, "r²SCAN-D4": 175.1, "r²SCAN+rVV10": 207.1, "PBE0-D4": 165.9}, {"member": "Hf(C11H19O2)4 (C11H19O2 is CC(C)C(=O)C=C([O-])CC(C)(C)C) in C2/c, COD 7204843", "note": "Free Hf(C11H19O2)4 has 2 modes under 15 cm⁻¹ in size. Unless it's only a group's turning, such a mode swings too far in the harmonic model, and each may overstate the pressure two to four times.", "rev-vdW-DF2": 202.8, "r²SCAN-D4": 169.5, "r²SCAN+rVV10": 206.3, "PBE0-D4": 160.9}], "agreement": {"margin": 2.0, "all methods": {"on_each_member's_sign": {"agree": 4, "disagree": 0}, "on_each_pair's_order": {"agree": 5, "disagree": 1}}, "r²SCAN-D4 against rev-vdW-DF2": {"on_each_member's_sign": {"agree": 4, "disagree": 0}, "on_each_pair's_order": {"agree": 5, "disagree": 1}, "mean_difference": -20.7, "mean_absolute_difference_as_percent_of_the_mean_size": 12.6, "mean_absolute_difference_in_changes_between_members_as_percent_of_their_mean_size": 25.3}, "r²SCAN+rVV10 against rev-vdW-DF2": {"on_each_member's_sign": {"agree": 4, "disagree": 0}, "on_each_pair's_order": {"agree": 5, "disagree": 0, "too_close_to_tell": 1}, "mean_difference": 9.3, "mean_absolute_difference_as_percent_of_the_mean_size": 5.7, "mean_absolute_difference_in_changes_between_members_as_percent_of_their_mean_size": 12.8}, "PBE0-D4 against rev-vdW-DF2": {"on_each_member's_sign": {"agree": 4, "disagree": 0}, "on_each_pair's_order": {"agree": 5, "disagree": 1}, "mean_difference": -29.1, "mean_absolute_difference_as_percent_of_the_mean_size": 17.7, "mean_absolute_difference_in_changes_between_members_as_percent_of_their_mean_size": 24.8}}}, {"quantity": "the temperature at which the crystal's vapour pressure is 133 Pa, in K", "methods_and_checks": ["Plane-wave PAW DFT in VASP 6.6.1, at 520 eV, without spin–orbit coupling. rev-vdW-DF2 relaxed the crystal, with its cell and in its starting symmetry unless a mode at Γ proved clearly unstable, and the free molecule. r²SCAN-D4, r²SCAN+rVV10 and, in all but the dearest crystals, PBE0-D4 are single points on those structures. The compound is taken to stay this crystal and to evaporate whole: melting, other crystal forms, the loss of a ligand and decomposition weren't calculated, so a value doesn't show that it can be sublimed. Every method shares rev-vdW-DF2's harmonic vibrations. The crystal has no thermal expansion or disorder, which overstates the entropy of sublimation and the pressure. The gas is ideal, with one conformer and any mirror image. Above its melting point the real pressure is the liquid's, which is lower. In a check against measurements, rev-vdW-DF2 met our marks for enthalpies and temperatures, but missed our mark for changes between like compounds. They're mostly halides, carbonyls, cyclopentadienyls and β-diketonates, with no amide or alkoxide. Some vibrations, single points and gases' shapes were redone after its first scores. On 69 measured crystals the enthalpy's mean error was 13% in rev-vdW-DF2, 13% in r²SCAN-D4, 19% in r²SCAN+rVV10 and 11% in PBE0-D4, with biases of +8%, +3%, +17% and +3%. Part of that is the measurements', as two of one compound differ by 13% on average, in the 39 that have several. In rev-vdW-DF2 the change between 92 like pairs was off by 14 kJ/mol (81% of its mean size), with the right sign in 40 of the 53 changes of 10 kJ/mol or more. On 29, the kelvins at which a measured pressure is reached were off by 8%, 12%, 8% and 12%, in that order of methods, and the pressures by a mean 1.0, 1.6, 1.0 and 1.7 powers of ten. For the 16 metal-organics, hypothetical packings included, log10 of the calculated pressure over the measured one averaged +1.2, +1.9, +0.1 and +2.4, and 9 M(acac)3's entropies of sublimation were 12 to 20% too high, which r²SCAN+rVV10's high enthalpies offset. Hypothetical packings were off by 24% in 25 enthalpies and 15% in 6 temperatures, in rev-vdW-DF2. The worst temperature, ZrBr4's, was off by -44%."], "members": [{"member": "Hf(NO3)4 (NO3 is O=[N+]([O-])[O-]) in P2_1/c, hypothetical, packed as its analogue in COD 1537326", "rev-vdW-DF2": 293.0, "r²SCAN-D4": 286.0, "r²SCAN+rVV10": 364.0, "PBE0-D4": 254.0}, {"member": "Hf(C8H13O3)4 (C8H13O3 is CC([O-])=CC(=O)OC(C)(C)C) in I4_1/a, hypothetical, packed as its analogue in COD 2201852", "note": "Free Hf(C8H13O3)4 has 3 modes under 15 cm⁻¹ in size. Unless it's only a group's turning, such a mode swings too far in the harmonic model, and each may overstate the pressure two to four times.", "rev-vdW-DF2": 524.0, "r²SCAN-D4": 461.0, "r²SCAN+rVV10": 549.0, "PBE0-D4": 436.0}, {"member": "Hf(C11H19O2)4 (C11H19O2 is CC(C)C(=O)C=C([O-])CC(C)(C)C) in C2/c, COD 7204843", "note": "Free Hf(C11H19O2)4 has 2 modes under 15 cm⁻¹ in size. Unless it's only a group's turning, such a mode swings too far in the harmonic model, and each may overstate the pressure two to four times.", "rev-vdW-DF2": 534.0, "r²SCAN-D4": 444.0, "r²SCAN+rVV10": 543.0, "PBE0-D4": 421.0}], "agreement": {"margin": 5.0, "all methods": {"on_each_member's_sign": {"agree": 3, "disagree": 0}, "on_each_pair's_order": {"agree": 2, "disagree": 1}}, "r²SCAN-D4 against rev-vdW-DF2": {"on_each_member's_sign": {"agree": 3, "disagree": 0}, "on_each_pair's_order": {"agree": 2, "disagree": 1}, "mean_difference": -53.3, "mean_absolute_difference_as_percent_of_the_mean_size": 11.8, "mean_absolute_difference_in_changes_between_members_as_percent_of_their_mean_size": 34.4}, "r²SCAN+rVV10 against rev-vdW-DF2": {"on_each_member's_sign": {"agree": 3, "disagree": 0}, "on_each_pair's_order": {"agree": 2, "disagree": 1}, "mean_difference": 35.0, "mean_absolute_difference_as_percent_of_the_mean_size": 7.8, "mean_absolute_difference_in_changes_between_members_as_percent_of_their_mean_size": 25.7}, "PBE0-D4 against rev-vdW-DF2": {"on_each_member's_sign": {"agree": 3, "disagree": 0}, "on_each_pair's_order": {"agree": 2, "disagree": 1}, "mean_difference": -80.0, "mean_absolute_difference_as_percent_of_the_mean_size": 17.8, "mean_absolute_difference_in_changes_between_members_as_percent_of_their_mean_size": 30.7}}}]}